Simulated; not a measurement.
{"material": "amorphous Al₇₀Mg₂₄La₆ oxide", "nominal_atomic_percent": {"Al": 29.41, "La": 2.52, "Mg": 10.08, "O": 57.98}, "how_its_cells_were_made": "The learned potential PET-MAD-S 1.6 cooled 6 melts of about 100 atoms (starting temperature 3100 to 3700 K) at 67 to 82 K/ps, with its pressure corrected to DFT's, to 45% of their starting temperature, and then to 300 K in a few ps. VASP, in r²SCAN+rVV10 without spin, then relaxed each glass's atoms and volume at 0 K. Springs kept the hot anions from pairing. So fast a quench leaves more disorder than a real glass has, and the composition may really crystallise or unmix.", "cell": "Number 4 of 6. One cell's values scatter about the glass's.", "atoms_in_the_cell": {"Al": 30, "La": 2, "Mg": 10, "O": 58}, "structure": {"method": "A learned potential's quench, last relaxed in r²SCAN+rVV10 by our DFT code.", "cubic_cell_side_angstrom": 10.294, "positions_angstrom": {"Al": [[6.27, 4.08, 7.38], [5.41, 0.8, 5.75], [3.62, 7.48, 0.15], [8.7, 3.58, 5.11], [6.43, 7.95, 3.03], [6.54, 8.52, 9.6], [8.88, 9.69, 7.12], [5.45, 0.1, 1.48], [3.82, 4.72, 4.94], [2.18, 0.43, 1.17], [6.6, 5.79, 4.54], [2.58, 5.24, 2.11], [9.61, 0.84, 9.82], [1.45, 2.32, 8.97], [8.18, 10.24, 1.71], [2.97, 4.59, 9.58], [3.65, 8.01, 5.93], [6.29, 8.6, 6.37], [1.53, 6.88, 4.76], [1.27, 4.44, 6.65], [6.54, 1.07, 8.63], [6.21, 2.21, 3.47], [0.13, 5.39, 10.28], [0.27, 1.8, 3.06], [5.69, 4.92, 1.57], [4.93, 6.25, 8.31], [8.83, 3.4, 8.09], [9.56, 8.27, 9.44], [0.74, 1.63, 6.08], [7.7, 5.75, 9.5]], "La": [[10.17, 7.87, 2.12], [3.46, 10.11, 8.31]], "Mg": [[3.61, 2.88, 7.42], [9.13, 6.94, 5.76], [1.35, 7.25, 8.01], [8.22, 0.52, 4.48], [4.34, 2.59, 0.71], [3.25, 8.55, 2.79], [7.19, 2.8, 0.47], [0.91, 9.69, 4.34], [9.78, 4.97, 3.03], [3.06, 2.12, 3.44]], "O": [[8.62, 1.53, 0.83], [6.95, 4.8, 0.41], [9.8, 3.22, 3.69], [6.8, 9.56, 0.63], [3.28, 9.21, 0.15], [7.91, 3.91, 6.66], [9.21, 4.89, 9.04], [4.61, 9.55, 5.9], [9.98, 2.33, 8.85], [6.1, 6.11, 2.82], [4.56, 4.46, 8.05], [1.64, 4.72, 0.62], [0.01, 7.89, 4.52], [8.0, 8.59, 2.66], [5.23, 1.7, 7.3], [2.56, 8.45, 7.24], [1.61, 9.51, 2.32], [5.7, 1.39, 10.23], [3.87, 0.98, 1.79], [8.3, 0.36, 8.52], [1.24, 5.85, 3.29], [9.77, 0.4, 5.93], [2.71, 3.76, 5.9], [1.44, 1.35, 4.49], [3.44, 4.19, 3.29], [1.58, 1.99, 1.96], [5.09, 8.9, 2.48], [8.37, 5.37, 4.55], [8.01, 8.17, 6.77], [6.73, 0.73, 2.66], [3.12, 2.69, 9.48], [5.57, 4.66, 5.43], [3.23, 6.32, 5.28], [3.11, 6.9, 1.72], [5.96, 9.59, 8.31], [5.02, 7.39, 6.99], [1.58, 4.21, 8.37], [0.49, 7.06, 9.8], [7.99, 7.49, 9.59], [5.31, 7.27, 9.85], [10.24, 3.26, 6.3], [0.73, 6.09, 6.32], [5.91, 3.24, 2.11], [3.14, 6.37, 9.08], [1.24, 0.76, 9.92], [6.66, 5.68, 8.1], [9.42, 5.74, 1.36], [1.96, 1.58, 7.36], [6.43, 7.55, 4.79], [7.52, 2.4, 4.58], [4.8, 1.8, 4.45], [2.49, 8.45, 4.58], [7.18, 2.85, 8.68], [9.5, 9.49, 0.41], [9.53, 0.36, 3.06], [6.99, 10.27, 5.85], [10.21, 8.81, 7.95], [4.13, 4.64, 0.75]]}}, "density": {"method": "The volume that VASP's r²SCAN+rVV10 gave after the learned potential's quench.", "known_error": "It was 4% from the measured density (root mean square) in 45 oxide glasses and dense films.", "g_per_cm3": 3.44}, "thermal_conductivity": {"method": "Calculated by the harmonic theory of Allen and Feldman, in r²SCAN+rVV10 without spin, by our plane-wave PAW DFT code. That relaxed the cell's atoms again at its volume, to 0.003 eV/Å, and found its force constants by perturbation theory, at 500 eV and Γ. They were interpolated to 4×4×4 wavevectors, with the long-ranged forces of the Born charges. A mode's diffusivity sums its couplings to the others by the heat flux, and we gave that sum's delta function a Gaussian's standard deviation of 1.4 meV, which is four spacings of the lower half of the modes. The modes have Bose–Einstein statistics, and the structure is frozen at every temperature. Anharmonicity, the long free paths of sound waves, any electrons' heat and a film's interfaces are left out.", "known_error": "It usually reads low, and it failed its check on films. For about 55 bulk oxide glasses at room temperature, it gave a median 0.8 of the measured value, and 0.65 to 1.1 for eight in ten. About a quarter of those were measured as diffusivities, which we multiplied by our own heat capacities. For 19 oxide and nitride films the median was 0.8 too, but that range was 0.5 to 1.6, and it predicted the changes between one laboratory's films no better than assuming none. In–Zn and In–Ga–Zn oxides read 0.45 to 0.75, and no oxide of Hf or Zr could be checked. Other temperatures are nearly unchecked, and the cold values can be much lower still, as Si₃N₄'s was at 100 K.", "at_300_k_w_per_m_k": 1.43, "along_x_y_and_z_at_300_k_w_per_m_k": [1.45, 1.43, 1.4], "by_temperature_w_per_m_k": {"100 K": 0.531, "150 K": 0.857, "200 K": 1.11, "250 K": 1.29, "300 K": 1.43, "400 K": 1.6, "500 K": 1.7, "600 K": 1.76}}, "dielectric_response": {"method": "Perturbation theory in r²SCAN+rVV10 by our DFT code, on a shifted 2×2×2 mesh, with the ions' part from the harmonic modes at Γ. One soft mode can dominate that part in a cell.", "known_error": "These weren't themselves checked against measurements. In 356 oxide cells both constants were a median 2% above those of a method in VASP, whose static constant erred by about 25% against measured oxides. That one was 1.6 to 1.8 times too high for five of nine films with much La or Zr, and only 0.4 to 0.6 of the four highest measured constants, those of Nb₂O₅, SrTa₂O₆, LaLuO₃ and a bismuth borate.", "electronic_dielectric_constant": 2.95, "static_dielectric_constant": 9.82, "mean_born_charges_e": {"Al": 2.74, "La": 3.83, "Mg": 2.02, "O": -1.9}}, "run_times": ["r²SCAN+rVV10 relaxation, perturbation theory with a field and Allen–Feldman sums in our DFT code (100 atoms): 329 s on 16 vCPUs (AMD EPYC)."]}